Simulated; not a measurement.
{"formula": "Yb2(SeO4)3", "space_group": "P2_1/c", "property": "relaxed structure and formation energy", "method": {"name": "r²SCAN", "program": "our DFT code", "known_error": "On oxides and halides in our tests, it missed measured formation enthalpies by 0.07 eV per atom and volumes by 1% on average. Its competing phases and elements may have used any of our builds. Put on one zero, their energies agreed within 0.13 meV per atom in nine of ten, but about one magnetic run in fifty ended in another state."}, "notes": ["The values with spin–orbit coupling rest on a further run, with no atom moved and the spins started along c. All the others leave it out. In our tests on six compounds, our DFT code and VASP differed by 0.01 eV per atom on average in the coupling's effect on the formation energy.", "The hull is built from a list of measured and predicted phases of these elements, in the same method. Most of those were relaxed by a learned potential and then loosely by DFT, which in a few left the potential's cell as it was.", "A label such as Yb1 counts that element's sites, in the structure's order.", "The formation energy is relative to fcc Yb, trigonal Se and O₂ molecules.", "r²SCAN binds trivalent Yb too weakly, by about 0.6 eV for each Yb atom beyond its usual error, and divalent YbCl₂ by 0.4, in our tests against measurement. It also puts Yb's filled 4f levels too high, which narrows the gap of a compound of divalent Yb or closes it.", "Beside the open 4f shell of trivalent Ce, Eu or Yb, the gap in r²SCAN usually opens at the 4f levels, and was 4 to 8 times too narrow in our tests on five oxides.", "With spin–orbit coupling a gap in r²SCAN is usually too narrow, so it needn't be nearer the real one than the gap without.", "r²SCAN can choose the wrong magnetic order, or give one to a crystal that really has none."], "caution": "Some of these results are doubtful; see the notes after them.", "structure": {"cell": {"a": 9.26, "b": 9.548, "c": 15.748, "beta": 124.87}, "sites": [["Yb", "4e", 0.1324, 0.0317, 0.3848], ["Yb", "4e", 0.3681, 0.0327, 0.1158], ["Se", "4e", 0.0389, 0.747, 0.5057], ["Se", "4e", 0.245, 0.124, 0.848], ["Se", "4e", 0.4663, 0.6184, 0.8568], ["O", "4e", 0.0169, 0.6282, 0.9281], ["O", "4e", 0.0296, 0.6895, 0.0992], ["O", "4e", 0.065, 0.031, 0.7775], ["O", "4e", 0.1203, 0.1348, 0.0637], ["O", "4e", 0.2017, 0.2087, 0.3254], ["O", "4e", 0.2283, 0.6693, 0.5551], ["O", "4e", 0.3337, 0.0906, 0.9704], ["O", "4e", 0.3362, 0.6052, 0.8958], ["O", "4e", 0.3305, 0.0803, 0.5486], ["O", "4e", 0.3846, 0.084, 0.8199], ["O", "4e", 0.3996, 0.5076, 0.7623], ["O", "4e", 0.4614, 0.7218, 0.3177]], "relaxed_in": "r²SCAN", "before_relaxation": {"source": "a calculated one from the Materials Project", "space_group": "P2_1/c", "cell": {"a": 9.564, "b": 9.877, "c": 16.27, "beta": 124.62}, "sites": [["Yb", "4e", 0.1306, 0.0339, 0.3824], ["Yb", "4e", 0.3676, 0.0347, 0.1167], ["Se", "4e", 0.042, 0.747, 0.5051], ["Se", "4e", 0.2448, 0.1201, 0.8485], ["Se", "4e", 0.4648, 0.6167, 0.8568], ["O", "4e", 0.0225, 0.6294, 0.9298], ["O", "4e", 0.0313, 0.6898, 0.0967], ["O", "4e", 0.0718, 0.024, 0.78], ["O", "4e", 0.1161, 0.138, 0.0635], ["O", "4e", 0.1958, 0.2161, 0.3221], ["O", "4e", 0.2268, 0.6685, 0.5532], ["O", "4e", 0.3294, 0.091, 0.9691], ["O", "4e", 0.3339, 0.6084, 0.8936], ["O", "4e", 0.3373, 0.0791, 0.5478], ["O", "4e", 0.3831, 0.082, 0.8203], ["O", "4e", 0.4026, 0.5048, 0.7659], ["O", "4e", 0.4618, 0.7271, 0.3165]]}}, "values": {"formation_energy_eV_per_atom": -1.579, "energy_above_hull_meV_per_atom": 0, "cohesive_energy_eV_per_atom": 4.27, "band_gap_eV": 0.97, "gap_is_direct": true, "least_direct_gap_eV": 0.97, "density_g_per_cm3": 4.51, "volume_Å3_per_atom": 16.8, "magnetic_order": "ferromagnetic", "kind_of_order_is_decided_in_this_method": false, "net_moment_μB_per_formula_unit": 2.0, "formation_energy_with_spin_orbit_eV_per_atom": -1.592, "band_gap_with_spin_orbit_eV": 0.73, "dimensions_of_bonding": 3, "is_polar": false, "nearest_neighbours_Å": {"Se–O": 1.63, "Yb–O": 2.18}, "neighbours": {"Yb1 and Yb2": "6 O at 2.18 to 2.24 Å [YbO₆ octahedron, angles 84 to 98°]", "Se1, Se2 and Se3": "4 O at 1.63 to 1.64 Å [SeO₄ tetrahedron]", "O1, O2, O3, O4, O5, O6, O7, O8, O9, O10, O11 and O12": "1 Se at 1.63 to 1.64 Å and 1 Yb at 2.18 to 2.24 Å"}, "lowest_mixture_of_other_formulas": [{"formula": "Yb2(SeO3)3", "space_group": "P-1", "share_of_atoms": 0.824, "formation_energy_eV_per_atom": -1.858, "structure_is_by_analogy": true}, {"formula": "O2", "space_group": "C2/m", "share_of_atoms": 0.176, "formation_energy_eV_per_atom": -0.028, "structure_is_from": "the Materials Project"}], "energy_above_that_mixture_meV_per_atom": -45}, "measured": ["Measured: volume 16.63 Å³/atom (diffraction)."], "notes_on_the_results": {"notes": ["DFT reaches this structure both by itself and after a learned potential has taken the relaxation's first steps. No distortion of lower symmetry was looked for, except any that an order of spins or orbitals brings, so the crystal may be unstable against one.", "The lowest orders that were compared lie within 1 meV per magnetic atom of each other, so in this method the crystal would order only below about 10 K, if at all, unless other pairs of spins couple more strongly.", "Through its 6 O, each Yb shares corners with 6 Se. Through its 4 O, each Se shares corners with 4 Yb.", "Another structure of this formula, one built by analogy with a form of Ho₂Se₃O₁₂, in space group R-3c, lies 7 meV per atom above the crystal.", "The relaxed crystal is itself among the listed phases, one from the Materials Project, and the Materials Project or the COD lists a sample in its space group.", "The magnetic order is undecided, since the lowest states are too close to rank with confidence.", "The band gap is direct, at the zone-boundary point k = (0.5, 0.5, −0.5). Both edges of the gap belong to the minority spin. The valence bands are as high at the zone-boundary point k = (0.5, 0, −0.5), to within 0.01 eV. The conduction bands are as low at the zone-boundary point k = (0.5, 0.5, 0), to within 0.01 eV. Here k is in the reciprocal axes of the conventional cell.", "Its band edges weren't searched for again with spin–orbit coupling, so its gap with that may be too wide."]}, "run_times": {"relaxation_and_ground_state": ["The learned potential PET-MAD, first guess at the structure, which DFT may not use (68 atoms): 33 s on 4 vCPUs (AMD EPYC).", "Our DFT code, r²SCAN single point, 62 runs: from 26 s (68 atoms, 8 k-points, spin-polarised) to 6.2 min (68 atoms, 24 k-points, spin-polarised, light settings) on 16 vCPUs, summing to 2.1 h.", "Our DFT code, r²SCAN relaxation, 6 runs (68 atoms, spin-polarised): from 40 s (8 k-points, 5 steps) to 2.5 min (24 k-points, 2 steps) on 16 vCPUs, summing to 9.3 min.", "Our DFT code, r²SCAN relaxation, 3 runs (68 atoms, 24 k-points, spin-polarised): from 17 min (2 steps) to 2.2 h (8 steps) on 32 vCPUs (AMD EPYC), summing to 3.3 h.", "Our DFT code, r²SCAN single point, out of memory, 2 runs (68 atoms, 36 k-points, spin-polarised): 3 to 5 s each on 32 vCPUs (Intel Xeon).", "Our DFT code, r²SCAN single point, 3 runs (68 atoms, 36 k-points, spin-polarised): 49 min to 4.7 h each on 32 vCPUs (Intel Xeon), summing to 7.3 h.", "Our DFT code, r²SCAN single point with band energies, 3 runs (68 atoms, spin-polarised): from 93 s (36 k-points, bands at 51 k-points) to 4.6 min (36 k-points, bands at 55 k-points) on 16 vCPUs, summing to 9.7 min.", "Our DFT code, r²SCAN+SOC single point with band energies (68 atoms, 12 k-points, bands at 19 k-points): 4.0 min on 16 vCPUs (AMD EPYC).", "Together these used 378 vCPU-hours."]}}